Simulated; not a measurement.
{"formula": "V3FeRu2", "space_group": "P4/mmm", "property": "electric field gradients and quadrupole couplings", "method": {"name": "r²SCAN", "program": "dft", "known_error": "In our tests on 74 crystals, none a known magnet or with a U, 83 quadrupole couplings lay typically 10% from the measured ones, but small ones can be far off, and in four salts with nearly degenerate d orbitals Fe's Mössbauer splittings were mostly 1.6 to 3 times too large."}, "notes": ["The gradients are for atoms at rest. Vzz is the tensor's principal value of largest size. A coupling is the size of eQVzz/h, for the isotope's tabulated quadrupole moment Q (Stone, IAEA, INDC(NDS)-0833, 2021). A site's number counts its element's sites in the structure's order.", "The gradients are those of the magnetic state, whose order, uneven filling of the orbitals or slight distortion can give a site a gradient or an asymmetry that the structure's symmetry forbids. Where it makes a site's atoms differ, the largest is given. An NQR line leaves out the hyperfine field of that order, which would split it.", "The remaining notes are on the crystal's structure and ground state.", "r²SCAN puts the magnetic metals Cr, Fe and Co too low in energy beside many of their compounds, so one that has been made can seem unstable, most of all where that element is among its competing phases.", "r²SCAN can give a metal moments that are too large, or that the real one lacks, and can choose the wrong order."], "caution": "Some of these results are doubtful; see the notes after them.", "values": {"sites": {"V1": {"Vzz_1e21_V_per_m2": 0.34, "asymmetry": 0.0, "Vzz_axis": "along c", "isotope": "51V", "quadrupole_coupling_size_MHz": 0.427, "highest_NQR_line_MHz": 0.091}, "V2": {"Vzz_1e21_V_per_m2": -0.57, "asymmetry": 0.0, "Vzz_axis": "along c (towards a neighbouring V)", "isotope": "51V", "quadrupole_coupling_size_MHz": 0.714, "highest_NQR_line_MHz": 0.153}, "Fe": {"Vzz_1e21_V_per_m2": 1.0, "asymmetry": 0.0}, "Ru": {"Vzz_1e21_V_per_m2": 1.14, "asymmetry": 0.0, "isotope": "101Ru", "quadrupole_coupling_size_MHz": 12.7, "highest_NQR_line_MHz": 3.82}}}, "structure": {"cell": {"a": 2.962, "c": 8.902}, "sites": [["V", "1a", 0, 0, 0], ["V", "2g", 0, 0, 0.3418], ["Fe", "1d", 0.5, 0.5, 0.5], ["Ru", "2h", 0.5, 0.5, 0.1737]], "relaxed_in": "r²SCAN", "starting_structure": "a calculated one from the Alexandria database"}, "ground_state": {"method": "r²SCAN", "program": "dft", "energy_above_hull_meV_per_atom": 76, "magnetic_order": "ferrimagnetic"}, "notes_on_the_results": {"notes": ["By Löwdin's projections, V1's d orbitals hold 3.81 electrons, and dxy + dx²−y² − (dxz + dyz)/2 − dz² is +0.01, with z along the axis of Vzz; V2's d orbitals hold 3.91 electrons, and dxy + dx²−y² − (dxz + dyz)/2 − dz² is −0.04, with z along the axis of Vzz. These counts move charge from anions to cations, so they compare only between sites with like neighbours, and to about 0.03 electron. A positive imbalance makes Vzz more positive, but uneven p orbitals, which aren't counted, often outweigh it.", "At Fe and Ru, a coarser mesh of k-points may change the gradient by up to a quarter, or by 0.04 × 10²¹ V/m² where it is small."]}, "run_times": {"this_property": ["r²SCAN single point with electric field gradients, 2 runs (6 atoms, spin-polarised): 56 s (2,250 k-points) and 1.9 min (5,120 k-points) on 16 vCPUs (Intel Xeon).", "r²SCAN single point (6 atoms, 1,152 k-points, spin-polarised): 2.9 min on 4 vCPUs (Intel Xeon).", "Together these used 56 vCPU-minutes."]}}